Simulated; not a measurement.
{"formula": "Ba2MgBi2", "space_group": "Cmc2_1", "property": "point defect", "of": {"defect": "interstitial Bi"}, "method": {"name": "HSE06 supercell at one k-point, with the atoms held where r²SCAN+rVV10 left them after a search in PBEsol, and corrected for its size", "program": "VASP 6.6.1, with our DFT code for the band gap and the permittivities, and pydefect 0.10.1 for the correction"}, "notes": ["Charges from +3 to −3 were calculated, in a supercell of 50 atoms whose images lie 12.9 Å apart. There, at one mean-value k-point, away from Γ, VASP relaxed 24 defect structures with PBEsol, and then, with r²SCAN+rVV10, the best at each charge that the defect held. A relaxation stops, often at its first step in the second functional, once it is predicted to gain under 4 meV more in the first or 8 meV in the second, and that gain is counted. One that runs out of steps may have up to 50 meV left. The size correction (after Kumagai and Oba) uses a static permittivity of 16.1 to 16.4 by axis.", "Each charge's spin was chosen at a k-point that splits degenerate levels, and in PBEsol unless another came close there, so a higher one may be the true one. Only its likeliest places were calculated, so a lower one may have been missed. Only the nearest neighbours are listed, so longer bonds may be left out.", "The remaining notes are on the crystal's structure and ground state.", "The ground state's two gaps alone don't show whether spin–orbit coupling has inverted the bands.", "Without spin–orbit coupling, the gap in r²SCAN+rVV10 of a compound of Pb, Bi or Po can be far wider than the real one, as it is in PbTe and Bi₂Te₃.", "With spin–orbit coupling a gap in r²SCAN+rVV10 is usually too narrow, unless the bands are inverted, so it needn't be nearer the real one than the gap without."], "caution": "Some of these results are doubtful; see the notes after them.", "values": {"host_band_gap_eV": 0.95, "stable_charges": [2, 0, -1], "further_charges_may_be_stable": true, "transition_levels": [{"charges": "+2/0", "above_valence_band_eV": 0.24, "below_conduction_band_eV": 0.72}, {"charges": "0/-1", "above_valence_band_eV": 0.5, "below_conduction_band_eV": 0.46}]}, "structure": {"cell": {"a": 4.996, "b": 18.659, "c": 8.538}, "sites": [["Ba", "4a", 0, 0.0325, 0], ["Ba", "4a", 0, 0.205, 0.3254], ["Mg", "4a", 0, 0.4076, 0.148], ["Bi", "4a", 0, 0.1686, 0.7278], ["Bi", "4a", 0, 0.4372, 0.7929]], "relaxed_in": "r²SCAN+rVV10", "starting_structure": "a calculated one from the Open Quantum Materials Database"}, "ground_state": {"method": "r²SCAN+rVV10", "program": "our DFT code", "energy_above_hull_meV_per_atom": 0, "magnetic_order": "none"}, "notes_on_the_results": {"notes": ["VASP then ran HSE06 on six of the defect's structures and on the perfect cell, with the atoms held. Those are the states that were stable in r²SCAN or might become so, and the hybrid hasn't tested any other charge. The valence-band top is the perfect cell's highest level, moved by r²SCAN's step from its k-point to the true top, and the gap of 1.0 eV is HSE06's by our DFT code. These values leave out spin–orbit coupling, which narrows the ground state's gap by 0.42 eV.", "As the Fermi level rises through the gap, the defect's charge goes from +2 to 0, then −1. (+2/0) lies 0.24 eV above the valence-band top and 0.72 eV below the conduction-band bottom. It takes more than one electron at once, but there the charge +1 lies 0.06 eV higher, so near that a negative U isn't shown. (0/−1) lies 0.50 eV above the valence-band top and 0.46 eV below the conduction-band bottom.", "Counting from the valence-band top, the study from r²SCAN+rVV10's energies, in the same gap, has (+2/0) at 0.27 eV; (0/−1) at 0.54 eV.", "At a charge of −1, it has 2 Bi at 3.13 to 3.39 Å, 1 Mg at 3.17 Å and 4 Ba at 3.22 to 3.77 Å, and one Ba atom has moved 1.0 Å away from it. At a charge of 0, with one unpaired electron and 46% of the atoms' spin on one Bi, it has 3 Bi at 3.21 to 3.50 Å, 3 Ba at 3.31 to 3.48 Å and 1 Mg at 3.71 Å, and one Ba atom has moved 0.7 Å away from it. At a charge of +2, with one unpaired electron and 64% of the atoms' spin on three Bi, it has 2 Bi at 3.03 to 3.09 Å and 3 Ba at 3.49 to 3.69 Å.", "That near the valence-band top, and at so high a charge, (+2/0) may not lie in the gap at all, given the error of the correction for the cell's size.", "Another form of this crystal is 3 meV per atom lower, so this one may be unstable to a distortion that this supercell can't hold."], "on_the_method": {"known_error": "This sort of defect wasn't checked systematically, but donors' levels deeper than 0.1 eV were 0.3 eV from measured ones on average, and anion vacancies' 0.5 eV."}}, "run_times": {"this_property": ["Our DFT code, r²SCAN single point, 2 runs (10 atoms): 17 s (24 k-points) and 34 s (144 k-points) on 4 vCPUs (AMD EPYC).", "Our DFT code, r²SCAN single point with band energies (10 atoms, 60 k-points, bands at 102 k-points): 25 s on 16 vCPUs (AMD EPYC).", "Our DFT code, r²SCAN single point with band energies (10 atoms, 60 k-points, bands at 11 k-points): 23 s on 4 vCPUs (AMD EPYC).", "Our DFT code, HSE06 single point with band energies (10 atoms, 48 k-points, bands at 2 k-points): 2.0 min on 32 vCPUs (AMD EPYC).", "Our DFT code, r²SCAN single point with band energies (10 atoms, 48 k-points, bands at 4 k-points): 14 s on 4 vCPUs (Intel Xeon).", "Our DFT code, r²SCAN DFPT Γ-point phonons, permittivity and Born charges with their ground state (10 atoms, 60 k-points, 540-point k-mesh for the density and further k-points of its own for the field's response): 3.2 min on 16 vCPUs (AMD EPYC).", "pydefect, finite-size charge corrections, 39 runs: 2 to 3 s each on 4 vCPUs, summing to 94 s.", "Its runs, timed or not, include those on the perfect crystal, and the semilocal search for the defect's structures."]}}